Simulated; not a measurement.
{"formula": "Pd2Pt8Sb", "space_group": "C2/m", "property": "optical response and colour of a metal", "method": {"name": "r²SCAN", "program": "dft", "known_error": "In our tests on 21 metals, its reflectance near 633 nm missed the measured one by 4 percentage points in the median, but by 19 to 28 in copper, TiN and AuAl₂, and in an earlier test by 38 in VN."}, "notes": ["The spectrum is that of independent particles, without local fields or spin–orbit coupling. The free electrons' damping isn't calculated, but taken as 0.1 eV. The transitions between bands are smeared by 0.1 eV, and their lifetimes, which would smooth peaks and dips, are left out.", "A reflectance is a flat surface's at normal incidence, and the colour is that of its mirror reflection in daylight. They and ε are means over polarisations. The film is free-standing and has that mean ε, and the sunlight is AM1.5G. The sphere is far smaller than the wavelength, and a value for a range is a mean over photon energy.", "The lowest plasmon is taken as the first energy at which ε₁ rises through zero with an ε₂ under 2, or under 5 if that zero is sharp."], "structure": {"cell": {"a": 14.278, "b": 3.992, "c": 6.254, "beta": 105.25}, "sites": [["Pd", "4i", 0.2743, 0, 0.3666], ["Pt", "4i", 0.091, 0, 0.447], ["Pt", "4i", 0.1824, 0, 0.9106], ["Pt", "4i", 0.3632, 0, 0.819], ["Pt", "4i", 0.4526, 0, 0.2776], ["Sb", "2a", 0, 0, 0]], "relaxed_in": "r²SCAN", "starting_structure": "a calculated one from the Alexandria database"}, "values": {"unscreened_plasma_energy_of_free_electrons_eV": 3.36, "least_unscreened_plasma_energy_over_polarisations_eV": 3.21, "polarisation_of_plasmon_and_onset": "none, as they are those of the mean ε", "lowest_plasmon_eV": null, "interband_onset_eV": null, "reflectance_percent": {"450 nm": 62, "550 nm": 68, "633 nm": 69, "650 nm": 70}, "permittivity_at_633_nm": {"ε1": -14, "ε2": 25}, "interband_ε2": {"0.5 eV": 158, "0.75 eV": 94, "1 eV": 69, "1.25 eV": 46, "1.5 eV": 37, "2 eV": 24, "3 eV": 13, "5 eV": 5.5}, "plasmonic_quality_−ε1/ε2_at_633_nm": 0.57, "colour_CIELAB": {"L*": 86, "a*": 0, "b*": 4, "C*": 4}, "sunlight_absorbed_by_an_opaque_piece_percent": 28, "daylight_through_a_10_nm_film_percent": 19, "width_of_hyperbolic_range_eV": 0.0, "absorption_of_a_small_sphere_in_water_um2_per_um3": {"400 to 700 nm": 14, "700 to 1350 nm": 2.9}, "mean_interband_ε2_from_800_to_2500_nm": 73}, "ground_state": {"method": "r²SCAN", "program": "dft", "energy_above_hull_meV_per_atom": 57, "magnetic_order": "none"}, "notes_on_the_results": {"notes": ["The free electrons' plasma energy is 3.36 eV (3.4 at 3° from a, 3.4 along b and 3.2 nearly perpendicular to the ab plane). The mean ε₁ first rises through zero at 5.71 eV, but with an ε₂ of 5.1 that is too damped to count as a plasmon. The mean ε has no plasmon up to 24 eV.", "The mean ε₂ of the transitions between bands is already over 1 at 0.3 eV, the lowest energy that is looked at, so no onset is given.", "At 633 nm, depending on the polarisation, the reflectance runs from 68 to 71%, a contrast of 3 points.", "The absorption of a small sphere of it in water has no strong, clear peak between 0.5 and 5 eV, but rises to 87 μm² per μm³ by 5 eV. The sphere's plasmon needs ε₁ near −3.5 and a small ε₂.", "From 7.41 eV to 7.75 eV, ε₁ is negative for one polarisation and positive for another, and that is the widest of several such stretches. But to count as hyperbolic it has to be larger in size than ε₂ in both, and no such range is 0.05 eV wide. Within that stretch it comes nearest at 7.56 eV, where ε is −0.20 + 5.6i at 24° from a and 0.20 + 5.6i at 40° from c."]}, "run_times": {"this_property": ["r²SCAN single point with independent-particle optics (11 atoms, 392 k-points, 196-point k-mesh for the optics, 202 bands, k·p interpolation between the k-points): 82 s on 16 vCPUs (AMD EPYC)."]}}